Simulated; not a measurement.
{"material": "KTa₀.₇₅Nb₀.₂₅O₃/La₀.₅Bi₀.₅ScO₃ on La₀.₅Bi₀.₅ScO₃(001)", "family": "junctions of perovskite oxides", "design": {"substrate": "La0.5Bi0.5ScO3", "face": "001", "first": "KTa0.75Nb0.25O3", "second": "La0.5Bi0.5ScO3"}, "junction": "KTa₀.₇₅Nb₀.₂₅O₃/La₀.₅Bi₀.₅ScO₃ on La₀.₅Bi₀.₅ScO₃(001)", "structure": "perovskite", "substrate": "La₀.₅Bi₀.₅ScO₃", "face": "(001)", "method": {"program": "dft", "version": "0.2.0 for most permittivities and relaxations of superlattices", "settings": "PAW at 520 eV. Each layer is relaxed in r²SCAN as a strained bulk crystal. Its band edges are those of a dielectric-dependent hybrid, which is PBE0 with its share of exact exchange set once to the inverse of the layer's electronic permittivity in r²SCAN. r²SCAN adds the shifts from a finer k-mesh and from spin–orbit coupling. The potentials at the atoms of an r²SCAN superlattice line up the two layers, whose middles are held while the interfaces relax, and the barriers are the mean of its two interfaces'."}, "check_against_measurements": {"summary": "The barrier for holes was compared with five measured junctions (Schafranek et al., 2011; Treske et al., 2015; Baniecki et al., 2017; Kim et al., 2019; Hoffmann et al., 2026), which are too few for a verdict. Two of the five are photoemission values that their authors think 0.3 and 0.4 eV too small, and two more junctions were left out since laboratories disagree. Its mean error was 0.58 eV in a value, more than the measured values' mean size of 0.34 eV, and 0.43 eV in a change between two junctions, which beats predicting no change (0.73 eV) only through one of the five. Two barriers calculated as 1.1 eV were measured as 0.16 and 0.30 eV, and one calculated as −0.54 eV as 0.15 eV. HSE06, which hadn't been chosen beforehand, did better on the same five, with 0.37 eV in a value and 0.16 eV in a change. The barrier for electrons did worse than predicting no change, with a mean error of 1.2 eV on six junctions, whose values were derived from valence offsets and gaps, or from tunnelling fits that their authors call underestimates (Kim et al., 2017 and 2019; Cho et al., 2021). Alloys and the gaps are unchecked.", "properties": {"barrier for holes": {"bar": "missed, with too few cases, an error in a change of 0.43 eV, against a bar of 0.35 and 0.73 for predicting no change, and an error in a value of 0.58 eV, against a bar of 0.17", "least_change_taken_as_resolved": "0.75 eV"}}, "failed": {"barrier for electrons": "an error in a change of 0.83 eV, against a bar of 0.13 and 0.27 for predicting no change"}}, "warnings": "An alloy is one small ordered cell, the interfaces are undoped, and the atoms don't vibrate. Whether a layer could be grown, or would relax its strain, separate or take another structure, is untested. Each bulk layer keeps a centre of inversion, so a ferroelectric is calculated unpolarised. The superlattice's free planes can polarise. In five junctions with a titanate, barring their moves in the plane changed the r²SCAN line-up by up to 0.05 eV. Relaxed in the DFT code's r²SCAN, eleven alloys' lattice constants lay from 0.1% below to 0.8% above the interpolated ones, so an alloy's strains can be out by that much. Two B cations in equal amounts are in rock-salt order, whose gap may be far from a random alloy's. The layers share an AO plane at one interface and a BO₂ plane at the other, and the barriers are the mean of the two. Those planes leave no charge even where the cations' valences differ, so any electron gas is left out.", "definitions": "The barrier for electrons is the second layer's conduction edge less the first's, and that for holes is the first's valence edge less the second's. Of the four methods, the last is the result, and the only one that the check against measurements speaks of. The substrate only sets the lattice in the plane. Strain is positive under tension, against a lattice that in an alloy is interpolated linearly between calculated ones.", "barriers_from_the_first_layer_into_the_second_eV": {"r²SCAN": {"electrons": 1.8, "holes": -0.494}, "HSE06": {"electrons": 1.845, "holes": -0.724}, "dielectric-dependent hybrid": {"electrons": 1.805, "holes": -0.694}, "that hybrid with spin–orbit coupling": {"electrons": 1.19, "holes": -0.696}}, "calculated_alignment": "staggered (type II)", "layers": [{"material": "KTa₀.₇₅Nb₀.₂₅O₃", "is_an_ordered_model_of_an_alloy": true, "strains_along_the_cell_vectors_in_the_plane_percent": [1.24, 1.24], "principal_strains_in_the_plane_percent": [1.24, 1.24], "strain_along_the_growth_percent": -0.43, "mean_bonds_A": {"Ta–O": 2.009, "Nb–O": 2.012}, "mean_B_O_B_angles_degrees": {"in the plane": 180.0, "across the plane": 180.0}, "electronic_permittivity_r2scan": 5.15, "share_of_exact_exchange": 0.194, "orbitals_of_the_edges_r2scan": {"valence": {"O 2p": 1.0}, "conduction": {"Ta 5d": 0.434, "Nb 4d": 0.56}}, "gap_eV": {"r²SCAN": 2.212, "HSE06": 3.128, "dielectric-dependent hybrid": 3.393, "that hybrid with spin–orbit coupling": 3.347}, "structure_before_relaxing_A": {"symbols": ["O", "O", "O", "O", "O", "O", "O", "O", "O", "O", "O", "O", "Ta", "Ta", "Ta", "Nb", "K", "K", "K", "K"], "cell": [[5.715, 0.0, 0.0], [0.0, 5.715, 0.0], [0.0, 0.0, 7.924188]], "positions": [[1.285875, 1.571625, -0.198111], [4.143375, 1.285875, 0.198111], [1.571625, 4.429125, -0.198111], [4.429125, 4.143375, 0.198111], [0.285742, 0.0, 1.981047], [2.571758, 2.8575, 1.981047], [1.285875, 1.571625, 4.160204], [4.143375, 1.285875, 3.763983], [1.571625, 4.429125, 4.160204], [4.429125, 4.143375, 3.763983], [-0.285742, 0.0, 5.943141], [3.143242, 2.8575, 5.943141], [0.0, 0.0, 0.0], [2.8575, 2.8575, 0.0], [0.0, 0.0, 3.962094], [2.8575, 2.8575, 3.962094], [2.8575, 0.0, 1.981047], [0.0, 2.8575, 1.981047], [2.8575, 0.0, 5.943141], [0.0, 2.8575, 5.943141]]}, "structure_after_relaxing_A": {"symbols": ["O", "O", "O", "O", "O", "O", "O", "O", "O", "O", "O", "O", "Ta", "Ta", "Ta", "Nb", "K", "K", "K", "K"], "cell": [[5.715, 0.0, 0.0], [0.0, 5.715, 0.0], [-7e-06, 5.1e-05, 7.948469]], "positions": [[1.42904, 1.429073, 7.948363], [4.285966, 1.429032, 0.000104], [1.429028, 4.286018, 7.948366], [4.285953, 4.285977, 0.000106], [0.000145, 1.5e-05, 1.986112], [2.857361, 2.857508, 1.986835], [1.426547, 1.42658, 3.974338], [4.288447, 1.426595, 3.974142], [1.426546, 4.288456, 3.974327], [4.288447, 4.28847, 3.974131], [5.714849, 3.5e-05, 5.962357], [2.857632, 2.857542, 5.961634], [0.0, 0.0, 0.0], [2.8575, 2.8575, 0.0], [-3e-06, 2.5e-05, 3.974235], [2.857497, 2.857525, 3.974235], [2.857492, -6.7e-05, 1.990646], [2e-06, 2.857431, 1.990685], [2.857502, 0.000117, 5.957823], [-9e-06, 2.85762, 5.957784]]}}, {"material": "La₀.₅Bi₀.₅ScO₃", "is_an_ordered_model_of_an_alloy": true, "strains_along_the_cell_vectors_in_the_plane_percent": [0.0, 0.0], "principal_strains_in_the_plane_percent": [0.0, 0.0], "strain_along_the_growth_percent": 0.16, "mean_bonds_A": {"Sc–O": 2.114}, "mean_B_O_B_angles_degrees": {"in the plane": 146.1, "across the plane": 146.1}, "electronic_permittivity_r2scan": 5.33, "share_of_exact_exchange": 0.188, "orbitals_of_the_edges_r2scan": {"valence": {"O 2p": 0.802, "La 5d": 0.007, "La 4f": 0.01, "Bi 6s": 0.16, "Bi 6p": 0.013}, "conduction": {"O 2s": 0.057, "O 2p": 0.153, "Sc 3d": 0.211, "La 5d": 0.021, "La 4f": 0.03, "Bi 6p": 0.515}}, "gap_eV": {"r²SCAN": 3.518, "HSE06": 4.249, "dielectric-dependent hybrid": 4.503, "that hybrid with spin–orbit coupling": 3.841}, "structure_before_relaxing_A": {"symbols": ["O", "O", "O", "O", "O", "O", "O", "O", "O", "O", "O", "O", "Sc", "Sc", "Sc", "Sc", "La", "Bi", "La", "Bi"], "cell": [[5.715, 0.0, 0.0], [0.0, 5.715, 0.0], [0.0, 0.0, 8.082]], "positions": [[1.285875, 1.571625, -0.202056], [4.143375, 1.285875, 0.202056], [1.571625, 4.429125, -0.202056], [4.429125, 4.143375, 0.202056], [0.285742, 0.0, 2.0205], [2.571758, 2.8575, 2.0205], [1.285875, 1.571625, 4.243056], [4.143375, 1.285875, 3.838944], [1.571625, 4.429125, 4.243056], [4.429125, 4.143375, 3.838944], [-0.285742, 0.0, 6.0615], [3.143242, 2.8575, 6.0615], [0.0, 0.0, 0.0], [2.8575, 2.8575, 0.0], [0.0, 0.0, 4.041], [2.8575, 2.8575, 4.041], [2.8575, 0.0, 2.0205], [0.0, 2.8575, 2.0205], [2.8575, 0.0, 6.0615], [0.0, 2.8575, 6.0615]]}, "structure_after_relaxing_A": {"symbols": ["O", "O", "O", "O", "O", "O", "O", "O", "O", "O", "O", "O", "Sc", "Sc", "Sc", "Sc", "La", "Bi", "La", "Bi"], "cell": [[5.715, 0.0, 0.0], [0.0, 5.715, 0.0], [0.0, 0.0, 8.095219]], "positions": [[1.134946, 1.727831, 7.595551], [3.952034, 1.107837, 0.348585], [1.762966, 4.607163, 7.746634], [4.580054, 3.987169, 0.499668], [0.543138, 0.193745, 2.023805], [2.218778, 3.004844, 2.023805], [1.134946, 1.727831, 4.547277], [3.952034, 1.107837, 3.699024], [1.762966, 4.607163, 4.396194], [4.580054, 3.987169, 3.547942], [5.171862, -0.193745, 6.071414], [3.496222, 2.710156, 6.071414], [0.0, 0.0, -0.0], [2.8575, 2.8575, -0.0], [0.0, 0.0, 4.047609], [2.8575, 2.8575, 4.047609], [2.888488, -0.229472, 2.023805], [-0.061636, 2.673744, 2.023805], [2.826512, 0.229472, 6.071414], [0.061636, 3.041256, 6.071414]]}}], "superlattice": {"thicknesses_A": {"KTa₀.₇₅Nb₀.₂₅O₃": 21.9, "La₀.₅Bi₀.₅ScO₃": 26.3}, "atoms_held": [1, 3, 6, 8, 11, 14, 17, 20, 23, 26, 29, 31, 34, 36, 39, 42, 45, 48, 51, 53, 56, 59, 63, 66, 70, 73, 76, 79, 82, 85, 89, 92, 95, 98, 102, 105, 108, 111, 115, 118], "structure_before_relaxing_A": {"symbols": ["O", "O", "O", "O", "O", "O", "O", "O", "O", "O", "O", "O", "O", "O", "O", "O", "O", "O", "O", "O", "O", "O", "O", "O", "O", "O", "O", "O", "O", "O", "O", "O", "O", "Ta", "Ta", "Ta", "Ta", "Ta", "Ta", "Ta", "Ta", "Nb", "Nb", "Nb", "K", "K", "K", "K", "K", "K", "K", "K", "K", "K", "K", "O", "O", "O", "O", "O", "O", "O", "O", "O", "O", "O", "O", "O", "O", "O", "O", "O", "O", "O", "O", "O", "O", "O", "O", "O", "O", "O", "O", "O", "O", "O", "O", "O", "O", "O", "O", "O", "O", "O", "Sc", "Sc", "Sc", "Sc", "Sc", "Sc", "Sc", "Sc", "Sc", "Sc", "Sc", "Sc", "Sc", "La", "La", "La", "Bi", "Bi", "Bi", "La", "La", "La", "La", "Bi", "Bi", "Bi"], "cell": [[5.715, 0.0, 0.0], [0.0, 5.715, 0.0], [-1.9e-05, 0.00014, 48.167752]], "positions": [[1.429028, 1.429163, 48.167645], [1.42904, 1.429073, 7.948363], [1.429033, 1.429124, 15.896832], [4.285959, 1.429083, 7.948573], [4.285952, 1.429134, 15.897042], [1.429016, 4.286108, 48.167648], [1.429028, 4.286018, 7.948366], [1.429021, 4.286069, 15.896835], [4.285946, 4.286028, 7.948575], [4.285939, 4.286079, 15.897044], [0.000145, 1.5e-05, 1.986112], [0.000138, 6.6e-05, 9.934581], [0.000131, 0.000117, 17.88305], [2.857361, 2.857508, 1.986835], [2.857354, 2.857559, 9.935304], [2.857347, 2.85761, 17.883773], [1.426547, 1.42658, 3.974338], [1.42654, 1.426631, 11.922807], [1.426533, 1.426682, 19.871276], [4.288447, 1.426595, 3.974142], [4.28844, 1.426646, 11.922611], [4.288433, 1.426697, 19.87108], [1.426546, 4.288456, 3.974327], [1.426539, 4.288507, 11.922796], [1.426532, 4.288558, 19.871265], [4.288447, 4.28847, 3.974131], [4.28844, 4.288521, 11.9226], [4.288433, 4.288572, 19.871069], [5.714849, 3.5e-05, 5.962357], [5.714842, 8.6e-05, 13.910826], [2.857632, 2.857542, 5.961634], [2.857625, 2.857593, 13.910103], [2.857618, 2.857644, 21.858572], [-0.0, 0.0, -0.0], [5.714993, 5.1e-05, 7.948469], [5.714986, 0.000102, 15.896938], [2.857493, 2.857551, 7.948469], [2.857486, 2.857602, 15.896938], [5.714997, 2.5e-05, 3.974235], [5.71499, 7.6e-05, 11.922704], [5.714983, 0.000127, 19.871173], [2.857497, 2.857525, 3.974235], [2.85749, 2.857576, 11.922704], [2.857483, 2.857627, 19.871173], [2.857492, 5.714933, 1.990646], [2.857485, 5.714984, 9.939115], [2.857478, 5.715035, 17.887584], [2e-06, 2.857431, 1.990685], [5.714995, 2.857482, 9.939154], [5.714988, 2.857533, 17.887623], [2.857502, 0.000117, 5.957823], [2.857495, 0.000168, 13.906292], [5.714991, 2.85762, 5.957784], [5.714984, 2.857671, 13.906253], [5.714977, 2.857722, 21.854722], [1.134927, 1.727971, 23.382427], [1.134927, 1.727971, 31.477646], [1.134927, 1.727971, 39.572865], [3.952015, 1.107977, 24.23068], [3.952015, 1.107977, 32.325899], [3.952015, 1.107977, 40.421118], [3.952034, 1.107837, 0.348585], [1.762947, 4.607303, 23.53351], [1.762947, 4.607303, 31.628729], [1.762947, 4.607303, 39.723948], [4.580035, 3.987309, 24.381763], [4.580035, 3.987309, 32.476982], [4.580035, 3.987309, 40.572201], [4.580054, 3.987169, 0.499668], [0.543119, 0.193885, 25.9059], [0.543119, 0.193885, 34.001119], [0.543119, 0.193885, 42.096338], [2.218759, 3.004984, 25.9059], [2.218759, 3.004984, 34.001119], [2.218759, 3.004984, 42.096338], [1.134927, 1.727971, 28.429372], [1.134927, 1.727971, 36.524591], [1.134927, 1.727971, 44.61981], [3.952015, 1.107977, 27.581119], [3.952015, 1.107977, 35.676338], [3.952015, 1.107977, 43.771557], [1.762947, 4.607303, 28.278289], [1.762947, 4.607303, 36.373508], [1.762947, 4.607303, 44.468727], [4.580035, 3.987309, 27.430037], [4.580035, 3.987309, 35.525256], [4.580035, 3.987309, 43.620475], [5.171843, 5.521395, 21.85829], [5.171843, 5.521395, 29.953509], [5.171843, 5.521395, 38.048728], [5.171843, 5.521395, 46.143947], [3.496203, 2.710296, 29.953509], [3.496203, 2.710296, 38.048728], [3.496203, 2.710296, 46.143947], [5.714981, 0.00014, 23.882095], [5.714981, 0.00014, 31.977314], [5.714981, 0.00014, 40.072533], [2.857481, 2.85764, 23.882095], [2.857481, 2.85764, 31.977314], [2.857481, 2.85764, 40.072533], [2.8575, 2.8575, 0.0], [5.714981, 0.00014, 27.929704], [5.714981, 0.00014, 36.024923], [5.714981, 0.00014, 44.120142], [2.857481, 2.85764, 27.929704], [2.857481, 2.85764, 36.024923], [2.857481, 2.85764, 44.120142], [2.888469, 5.485668, 25.9059], [2.888469, 5.485668, 34.001119], [2.888469, 5.485668, 42.096338], [5.653345, 2.673884, 25.9059], [5.653345, 2.673884, 34.001119], [5.653345, 2.673884, 42.096338], [2.826493, 0.229612, 21.85829], [2.826493, 0.229612, 29.953509], [2.826493, 0.229612, 38.048728], [2.826493, 0.229612, 46.143947], [0.061617, 3.041396, 29.953509], [0.061617, 3.041396, 38.048728], [0.061617, 3.041396, 46.143947]]}, "structure_after_relaxing_A": {"symbols": ["O", "O", "O", "O", "O", "O", "O", "O", "O", "O", "O", "O", "O", "O", "O", "O", "O", "O", "O", "O", "O", "O", "O", "O", "O", "O", "O", "O", "O", "O", "O", "O", "O", "Ta", "Ta", "Ta", "Ta", "Ta", "Ta", "Ta", "Ta", "Nb", "Nb", "Nb", "K", "K", "K", "K", "K", "K", "K", "K", "K", "K", "K", "O", "O", "O", "O", "O", "O", "O", "O", "O", "O", "O", "O", "O", "O", "O", "O", "O", "O", "O", "O", "O", "O", "O", "O", "O", "O", "O", "O", "O", "O", "O", "O", "O", "O", "O", "O", "O", "O", "O", "Sc", "Sc", "Sc", "Sc", "Sc", "Sc", "Sc", "Sc", "Sc", "Sc", "Sc", "Sc", "Sc", "La", "La", "La", "Bi", "Bi", "Bi", "La", "La", "La", "La", "Bi", "Bi", "Bi"], "cell": [[5.715, 0.0, 0.0], [0.0, 5.715, 0.0], [-1.9e-05, 0.00014, 48.167752]], "positions": [[1.263932, 1.46575, 47.783293], [1.42904, 1.429073, 7.948363], [1.414747, 1.409456, 15.874308], [4.285959, 1.429083, 7.948573], [4.294007, 1.40991, 15.911274], [1.547118, 4.479837, 47.785106], [1.429028, 4.286018, 7.948366], [1.432074, 4.266175, 15.877953], [4.285946, 4.286028, 7.948575], [4.269544, 4.265175, 15.916668], [0.10531, -0.008576, 1.949388], [0.000138, 6.6e-05, 9.934581], [0.055216, -0.024267, 17.877833], [2.77884, 2.828298, 2.052528], [2.857354, 2.857559, 9.935304], [2.778599, 2.818893, 17.874611], [1.417444, 1.385335, 4.011116], [1.42654, 1.426631, 11.922807], [1.436864, 1.365811, 20.030219], [4.317998, 1.386725, 3.952686], [4.28844, 1.426646, 11.922611], [4.269698, 1.394517, 19.777256], [1.429237, 4.267793, 4.008284], [1.426539, 4.288507, 11.922796], [1.466034, 4.316448, 19.995332], [4.289257, 4.269035, 3.949714], [4.28844, 4.288521, 11.9226], [4.26143, 4.29205, 19.758598], [5.703307, -0.017421, 5.964525], [5.714842, 8.6e-05, 13.910826], [2.87059, 2.83934, 5.980366], [2.857625, 2.857593, 13.910103], [3.076833, 2.773396, 21.756486], [-0.035457, 0.029716, 0.032007], [5.714993, 5.1e-05, 7.948469], [5.71645, 0.103395, 15.893694], [2.857493, 2.857551, 7.948469], [2.848543, 2.960375, 15.892542], [5.728785, 0.111024, 4.012597], [5.71499, 7.6e-05, 11.922704], [5.682733, 0.120924, 19.877644], [2.855914, 2.988343, 3.947996], [2.85749, 2.857576, 11.922704], [2.876313, 3.011676, 19.868587], [2.861709, 5.748094, 2.016601], [2.857485, 5.714984, 9.939115], [2.842179, 5.78331, 17.847973], [0.002969, 2.866695, 2.023916], [5.714995, 2.857482, 9.939154], [5.715381, 2.913325, 17.863404], [2.864528, 0.032211, 5.974914], [2.857495, 0.000168, 13.906292], [5.713769, 2.882471, 5.974901], [5.714984, 2.857671, 13.906253], [5.734372, 2.949443, 21.925621], [1.362915, 1.525382, 23.568726], [1.134927, 1.727971, 31.477646], [1.137506, 1.725694, 39.56362], [4.046193, 1.101808, 24.085777], [3.952015, 1.107977, 32.325899], [3.948133, 1.115212, 40.41953], [4.163809, 1.180826, -0.029557], [1.848346, 4.600445, 23.578792], [1.762947, 4.607303, 31.628729], [1.754192, 4.605339, 39.713119], [4.589113, 3.994032, 24.399248], [4.580035, 3.987309, 32.476982], [4.562668, 4.00377, 40.601322], [4.557787, 4.090414, 0.004082], [0.548371, 0.091938, 25.936294], [0.543119, 0.193885, 34.001119], [0.536473, 0.182135, 42.066866], [2.244272, 3.030572, 25.925562], [2.218759, 3.004984, 34.001119], [2.213323, 3.013465, 42.075881], [1.154391, 1.72193, 28.438358], [1.134927, 1.727971, 36.524591], [1.167809, 1.689915, 44.569258], [3.961921, 1.112273, 27.566418], [3.952015, 1.107977, 35.676338], [3.951979, 1.088376, 43.805154], [1.769324, 4.599996, 28.305487], [1.762947, 4.607303, 36.373508], [1.801464, 4.645482, 44.390865], [4.598501, 3.981046, 27.438221], [4.580035, 3.987309, 35.525256], [4.640298, 3.941039, 43.715327], [5.393542, 5.639506, 21.781137], [5.171557, 5.517795, 29.958354], [5.171843, 5.521395, 38.048728], [5.291617, 5.465521, 46.109223], [3.507363, 2.710477, 29.959267], [3.496203, 2.710296, 38.048728], [3.35652, 2.794599, 46.095972], [5.810291, -0.017898, 23.928086], [5.714981, 0.00014, 31.977314], [5.710428, 0.0081, 40.057925], [2.83177, 2.839031, 23.919748], [2.857481, 2.85764, 31.977314], [2.853563, 2.861364, 40.062209], [2.853965, 2.897938, -0.000176], [5.728809, 0.009679, 27.936556], [5.714981, 0.00014, 36.024923], [5.757174, 0.041218, 44.061873], [2.867755, 2.865948, 27.940291], [2.857481, 2.85764, 36.024923], [2.785107, 2.840951, 44.096104], [2.911456, 5.517837, 25.87141], [2.888469, 5.485668, 34.001119], [2.887272, 5.492723, 42.094716], [5.660675, 2.738272, 25.902571], [5.653345, 2.673884, 34.001119], [5.646647, 2.695077, 42.109702], [2.854539, 0.232621, 22.007539], [2.830061, 0.233312, 29.956201], [2.826493, 0.229612, 38.048728], [2.79063, 0.216014, 46.09926], [0.073112, 3.049818, 29.949896], [0.061617, 3.041396, 38.048728], [-0.175117, 3.190187, 46.159908]]}}, "run_times": ["r²SCAN relaxation of a strained layer in the DFT code, 4 runs (20 atoms): 29 to 66 s each on 16 vCPUs (AMD EPYC, Intel Xeon).", "r²SCAN bands and permittivity of a strained layer in the DFT code, 2 runs (20 atoms): 70 to 78 s each on 16 vCPUs (AMD EPYC).", "r²SCAN, HSE06, dielectric-dependent hybrid and spin–orbit levels of a strained layer in the DFT code, 2 runs (20 atoms): 148 to 198 s each on 16 vCPUs (AMD EPYC).", "r²SCAN relaxation of the superlattice (120 atoms): 296 s on 16 vCPUs (AMD EPYC)."]}